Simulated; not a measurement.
{"formula": "InGaSe2", "space_group": "I4/mcm", "property": "vacancy", "of": {"defect": "In vacancy", "charge": 0}, "method": {"name": "r²SCAN+rVV10 supercell, relaxed in a fixed cell", "program": "dft", "known_error": "In 25 pure metals the vacancy's energy was 0.3 eV from the measured one on average and up to 1.1 eV off; no alloy or metallic compound was checked, and of magnetic compounds only two oxides, whose O vacancies were 0.3 and 0.9 eV too high."}, "notes": ["It is in a supercell of 48 atoms that repeats every 11.0 Å.", "Its cell was run without spin, so no moment was looked for.", "In the compound the chemical potential of In is at most its element's, and wherever it is lower, the vacancy costs less by as much.", "The remaining notes are on the crystal's structure and ground state.", "A real form can lie above another if it is made at high pressure or temperature. DFT can also misrank two forms, as r²SCAN puts rutile above anatase, and hcp Co above bcc."], "caution": "Some of these results are doubtful; see the notes after them.", "structure": {"cell": {"a": 8.016, "c": 6.296}, "sites": [["In", "4a", 0, 0, 0.25], ["Ga", "4b", 0, 0.5, 0.25], ["Se", "8h", 0.1632, 0.6632, 0]], "relaxed_in": "r²SCAN+rVV10", "starting_structure": "a calculated one from the Materials Project"}, "values": {"formation_energy_with_its_atom_put_in_its_element_eV": 0.34, "the_same_with_no_atom_moved_eV": 0.72, "element_as": "fcc In (space group Fm-3m)", "change_of_net_moment_muB": null}, "ground_state": {"method": "r²SCAN+rVV10", "program": "dft", "energy_above_hull_meV_per_atom": 86, "magnetic_order": "none"}, "notes_on_the_results": {"notes": ["Another defect let the crystal relax to a form that is 35 meV per atom lower, so the crystal is unstable at 0 K, and these numbers are for the undistorted form.", "Relaxing moves the nearest atoms: 2 In by 0.55 Å inwards; 8 Se by 0.04 Å inwards.", "A learned potential (PET-OMat) finds the crystal itself ready to distort, which may be its own error, so DFT started from the undistorted crystal. Other minima weren't looked for, and one may be lower.", "The remaining notes are on the crystal's structure and ground state.", "Another structure of this formula, one from the Materials Project in space group I4/mcm too but with its atoms arranged differently, lies 47 meV per atom below the crystal.", "The ground state's bands, in r²SCAN+rVV10, touch or overlap only slightly, and that functional can close a real gap."]}, "run_times": {"this_property": ["The learned potential PET-OMat, relaxations of a supercell with a vacancy (47 atoms, 1 defect position): 43 s on 16 vCPUs (AMD EPYC).", "r²SCAN+rVV10 relaxation in a fixed cell, 2 runs (16 k-points): 45 s (48 atoms, 5 steps) and 46 s (47 atoms, 7 steps) on 16 vCPUs (AMD EPYC).", "r²SCAN+rVV10 single point, 3 runs: from 24 s (47 atoms, 16 k-points) to 90 s (47 atoms, 135 k-points) on 16 vCPUs (AMD EPYC), summing to 2.5 min.", "r²SCAN+rVV10 single point (8 atoms, 96 k-points): 8 s on 4 vCPUs (AMD EPYC).", "Together these used 77 vCPU-minutes.", "Its runs, timed or not, include those on the perfect crystal, but not any shared ones behind its element's energy."]}}